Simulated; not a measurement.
{"formula": "Sr2TiPt4Sn3", "space_group": "P-4m2", "property": "Bader charges", "method": {"name": "r²SCAN, with Bader's analysis of the density", "program": "our DFT code", "known_error": "In our tests on over 100 crystals, our DFT code's and VASP's mean charges of an element differed by 0.01 e in the median, and by about 0.3 e at most, in perchlorates, where our DFT code's match a calculation with all the electrons."}, "notes": ["Sites are numbered by element in the order of the structure's list, and are given only where an element's atoms differ by 0.05 e or more.", "A Bader charge is not an oxidation state: in a salt it's usually smaller, and in an alloy it also counts how the atoms share the space.", "Our own script averages the atoms' charges, and gives any maximum of the density on a bond between two like atoms of a non-metal or metalloid to those atoms.", "Electrons between the atoms, as in an electride, count as an atom's unless the density has a maximum there.", "The values leave out spin–orbit coupling.", "The remaining notes are on the crystal's structure and ground state.", "r²SCAN can give a metal moments that are too large, or that the real one lacks, and can choose the wrong order."], "caution": "The crystal's structure or ground state is in some doubt; see the notes after the results.", "structure": {"cell": {"a": 4.581, "c": 10.755}, "sites": [["Sr", "2g", 0, 0.5, 0.2556], ["Ti", "1a", 0, 0, 0], ["Pt", "1c", 0.5, 0.5, 0.5], ["Pt", "1d", 0, 0, 0.5], ["Pt", "2g", 0, 0.5, 0.8734], ["Sn", "1b", 0.5, 0.5, 0], ["Sn", "2g", 0, 0.5, 0.6282]], "relaxed_in": "r²SCAN", "starting_structure": "a calculated one from the Alexandria database"}, "values": {"mean_charges_e": {"Sr": 1.42, "Ti": 1.37, "Pt": -1.41, "Sn": 0.47}, "charges_of_unlike_sites_e": {"Pt1": -1.05, "Pt2": -1.04, "Pt3": -1.77, "Sn1": 0.36, "Sn2": 0.53}, "mean_basin_volumes_Å3": {"Sr": 18.9, "Ti": 12.8, "Pt": 28.0, "Sn": 21.0}}, "ground_state": {"method": "r²SCAN", "program": "our DFT code", "energy_above_hull_meV_per_atom": 81, "magnetic_order": "antiferromagnetic", "kind_of_order_is_decided_in_this_method": false}, "notes_on_the_results": {"notes": ["The remaining notes are on the crystal's structure and ground state.", "The magnetic order is undecided, since the lowest states are too close to rank with confidence."]}, "run_times": {"this_property": ["Our DFT code, r²SCAN single point with Bader charges (20 atoms, 256 k-points, spin-polarised): 2.7 min on 16 vCPUs (Intel Xeon)."]}}